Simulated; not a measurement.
{"formula": "BaGe2As2", "space_group": "P4_2mc", "property": "spontaneous polarisation and its reversal", "method": {"name": "r²SCAN+rVV10, with a search for a non-polar structure from which the Berry phase could be followed, at 0 K", "program": "The DFT code, with our own scripts for that search", "known_error": "In our tests on eight crystals a second program repeated the reference's energy within about 4 meV per atom, but those references all had sound paths to their crystals, and lay less than 200 meV per atom above them."}, "notes": ["The reference was relaxed with its symmetry held, and is given with its own axes, origin and order of sites.", "The search went on to far references, which take a large shear, or a shift of over 1.2 Å for some atom or 0.56 Å as a root mean square."], "caution": "Some of these results are doubtful; see the notes after them.", "structure": {"cell": {"a": 7.815, "c": 8.663}, "sites": [["Ba", "2a", 0, 0, 0], ["Ba", "2c", 0, 0.5, 0.023], ["Ge", "4e", 0.1633, 0.5, 0.6076], ["Ge", "4e", 0.3346, 0.5, 0.3673], ["As", "8f", 0.2307, 0.2457, 0.7555]], "relaxed_in": "r²SCAN+rVV10", "starting_structure": "a measured one from the Crystallography Open Database"}, "values": {"spontaneous_polarisation_μC_per_cm2": null, "switching_barrier_upper_bound_meV_per_atom": null, "polar_well_depth_upper_bound_meV_per_atom": null, "ideal_switching_field_upper_bound_MV_per_cm": null, "reference_energy_above_the_crystal_meV_per_atom": 111, "reference_structure": {"space_group": "P4_2/mmc", "cell": {"a": 7.918, "c": 8.904}, "sites": [["Ba", "2a", 0, 0, 0], ["Ba", "2c", 0, 0.5, 0], ["Ge", "8p", 0.5, 0.167, 0.1398], ["As", "8n", 0.2274, 0.2274, 0.25]]}}, "ground_state": {"method": "r²SCAN+rVV10", "program": "dft", "energy_above_hull_meV_per_atom": 0, "magnetic_order": "none"}, "notes_on_the_results": {"notes": ["No polarisation or barrier is given. The reference is a non-polar structure halfway to the reversed crystal, but on the way to it the gap closes, or falls under 0.15 eV, in r²SCAN+rVV10 (whose gaps are usually too narrow). Each atom is taken straight to a nearby place of its kind in the reversed copy, so routes on which a group turns far, and most on which layers slide, aren't tried.", "With no path to it, a reference this high says little of how firmly the crystal is polar, and no depth is given for the polar well.", "A far one, in space group Cccm, lies 343 meV per atom above the crystal. It gives no polarisation, since it has no gap, or one under 0.15 eV, in r²SCAN+rVV10 (whose gaps are usually too narrow).", "A far one, in space group P4_2/mmc, lies 514 meV per atom above the crystal. It gives no polarisation, since it has no gap, or one under 0.15 eV, in r²SCAN+rVV10 (whose gaps are usually too narrow).", "The remaining notes are on the crystal's structure and ground state.", "In r²SCAN+rVV10, a gap as narrow as this crystal's is often half the real one, or less."]}, "run_times": {"this_property": ["r²SCAN+rVV10 relaxation, 5 runs (20 atoms): from 13 s (72 k-points, 4 steps) to 36 s (32 k-points, 18 steps) on 16 vCPUs (AMD EPYC), summing to 1.9 min.", "r²SCAN+rVV10 single point, 3 runs (20 atoms): from 12 s (5×5×5 k-mesh) to 19 s (192 k-points) on 16 vCPUs (AMD EPYC), summing to 44 s.", "r²SCAN+rVV10 single point with band energies, 3 runs (20 atoms, 54 k-points): from 11 s (bands at 5 k-points) to 23 s (bands at 43 k-points) on 16 vCPUs (AMD EPYC), summing to 46 s.", "r²SCAN+rVV10 single point with Berry-phase polarisation, 3 runs (20 atoms, 4×4×4 k-mesh): 2.4 to 4.7 min each on 4 vCPUs (AMD EPYC), summing to 10 min.", "r²SCAN+rVV10 single point with Berry-phase polarisation, stopped by an error, 2 runs (20 atoms, 4×4×4 k-mesh): 47 to 52 s each on 16 vCPUs (AMD EPYC).", "The learned potential PET-OMat, screening of polarisation-switching paths (20 atoms, 2 paths): 12 s on 4 vCPUs (Intel Xeon).", "Together these used 2.1 vCPU-hours."]}}